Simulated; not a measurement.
{"formula": "CaNbWO6", "space_group": "Pc", "property": "magnetic ordering temperature, exchange couplings and magnons", "method": {"name": "r²SCAN+U (U = 3 eV on W) fit to collinear orders' energies, with a classical Monte Carlo", "program": "The DFT code and UppASD 6.0.2", "known_error": "On oxides and fluorides with a U it was mostly too low, and came within a quarter of the measured ordering temperature for 7 of 9 in our first test but only 1 of 11 in a second, where it gave 0.1 to 2 times the measured one, and it was far too high for a ferromagnetic iodide."}, "notes": ["The couplings are from the energies of collinear orders, with the relaxed crystal held. 14 runs were made, in cells of up to 72 atoms. The k-meshes have 12 to 24 points.", "The model leaves out anisotropy, which can hold a collinear order against a small gain.", "The Curie–Weiss temperature is much rougher than an ordering temperature, and can have the wrong sign where couplings compete.", "A coupling's neighbours are the number of such pairs that an atom of its first site has, on average.", "With the same couplings, quantum spins S would have mean-field and Curie–Weiss temperatures (S + 1)/S times as large as these classical ones.", "With a U the couplings and magnons may still be too strong. Classical spins order too low, which can hide that in the temperature.", "The values leave out spin–orbit coupling.", "The remaining notes are on the crystal's structure and ground state.", "The gap in r²SCAN+U may be too narrow, but a U on Mo or W can also open a gap in a crystal that is really a metal.", "The magnetic orders were compared without spin–orbit coupling, which is strong on W, and can change which is lowest.", "r²SCAN+U can choose the wrong magnetic order, or give one to a crystal that really has none.", "A U can give moments to a compound with one d electron that really has none, as it does the metal SrVO₃, and VO₂, whose ions really pair.", "With a U, an order of the d orbitals can distort a crystal far more than it really does."], "caution": "Some of these results are doubtful; see the notes after them.", "structure": {"cell": {"a": 4.866, "b": 4.89, "c": 10.587, "beta": 115.78}, "sites": [["Ca", "2a", 0, 0.248, 0], ["Nb", "2a", 0.3112, 0.2343, 0.3287], ["W", "2a", 0.6708, 0.2702, 0.6697], ["O", "2a", 0.0215, 0.4701, 0.812], ["O", "2a", 0.3228, 0.0798, 0.4997], ["O", "2a", 0.4066, 0.4467, 0.1923], ["O", "2a", 0.5977, 0.0579, 0.8026], ["O", "2a", 0.691, 0.4154, 0.5085], ["O", "2a", 0.9877, 0.0305, 0.1923]], "relaxed_in": "r²SCAN+U (U = 3 eV on W)", "starting_structure": "a calculated one from the Alexandria database"}, "values": {"neel_temperature_K": null, "mean_field_temperature_K": null, "curie_weiss_temperature_K": -15, "model_keeps_the_order": false, "magnon_bandwidth_meV": null, "mean_spins_with_what_they_induce_μB": {"W": 1.0}, "chief_couplings": [{"pair": "W–W", "distance_Å": 4.87, "neighbours": 2, "spins": "parallel", "J_meV": 0.66}, {"pair": "W–W", "distance_Å": 4.89, "neighbours": 2, "spins": "parallel", "J_meV": -0.82}, {"pair": "W–W", "distance_Å": 5.75, "neighbours": 2, "spins": "opposed", "J_meV": -1.06}, {"pair": "W–W", "distance_Å": 5.86, "neighbours": 2, "spins": "opposed", "J_meV": -1.26}, {"pair": "W–W", "distance_Å": 5.92, "neighbours": 2, "spins": "opposed", "J_meV": 0.27}, {"pair": "W–W", "distance_Å": 6.02, "neighbours": 2, "spins": "opposed", "J_meV": 0.42}, {"pair": "W–W", "distance_Å": 6.9, "neighbours": 2, "spins": "parallel", "J_meV": -0.15}]}, "ground_state": {"method": "r²SCAN+U", "program": "dft", "energy_above_hull_meV_per_atom": 100, "magnetic_order": "antiferromagnetic"}, "notes_on_the_results": {"notes": ["These values belong to the calculated collinear order, which may well not be the real one, and another order would have others. With no atom moved, an order that alternates from cell to cell lies 3.3 meV per W lower than the order that the search found.", "They are fitted to E = −Σ J e·e over pairs of unit vectors, so a positive J favours parallel spins. There are 7 couplings, out to 6.9 Å, which take in those of longer bonds. The fit has no separate term for one bond within that reach, at 6.90 Å, so its coupling is either missing or taken in by others. The fit misses the energies by 0.02 meV per spin, where those energies span 6.6 meV per spin. One of the orders lies 3.3 meV per spin below the calculated order.", "All of one atom's couplings add up to: W +2.63 meV. In such a sum each counts as positive where it favours this order. In the model, parallel spins lie 3.3 meV per spin above this order, with the structure held.", "Cooled in UppASD, the model ends in another collinear order, 3.3 meV per spin below this order. That gain is 71.6% of the cooled state's energy. In that state the W–W pairs at 4.89 Å that are parallel in this order have a mean cosine of −1.00, and the W–W pairs at 6.02 Å that are opposed in this order have a mean cosine of +1.00.", "In a classical Monte Carlo (UppASD) the cooled state orders at 28 K, against 36 K in mean field. Since that state isn't the collinear order that was calculated, neither of its temperatures is given as a value.", "The remaining notes are on the crystal's structure and ground state.", "The crystal's relaxation began in space group P4_2nm with 18 atoms in the primitive cell, and didn't keep that symmetry.", "Against the structure on which the magnetic orders were first compared, the lowest one's relaxation strains the crystal by up to 1.6% and shifts atoms by up to 0.12 Å."]}, "run_times": {"this_property": ["r²SCAN+U single point, 14 runs (spin-polarised): from 22 s (36 atoms, 24 k-points) to 75 s (72 atoms, 16 k-points) on 16 vCPUs, summing to 11 min.", "UppASD, classical Heisenberg Monte Carlo temperature scan with the model's ground state (4 spins and 28 couplings per cell, supercells of some thousands of spins): 23 s on 16 vCPUs (AMD EPYC).", "Together these used 3.0 vCPU-hours."]}}